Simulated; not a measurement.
{"formula": "YTiP2", "space_group": "R-3m", "property": "relaxed structure and formation energy", "method": {"name": "r²SCAN", "program": "dft", "known_error": "On compounds other than oxides and halides in our tests, it missed measured formation enthalpies by 0.06 eV per atom and volumes by 1.6% on average. Its competing phases and elements may have used any of our builds. Put on one zero, their energies agreed within 0.13 meV per atom in nine of ten, but about one magnetic run in fifty ended in another state."}, "notes": ["A learned potential took the relaxation's first steps, and DFT finished it. No distortion of lower symmetry was looked for, except any that an order of spins or orbitals brings, so the crystal may be unstable against one.", "The hull is built from a list of measured and predicted phases of these elements, in the same method. Most of those were relaxed by a learned potential and then loosely by DFT, which in a few left the potential's cell as it was.", "In our tests the cohesive energies of 22 transition metals missed by 0.4 eV per atom on average, and a compound carries its elements' errors in proportion.", "The states at the Fermi level are averaged over about 0.1 eV.", "The formation energy is relative to hcp Y (ferromagnetic in r²SCAN, unlike the real metal; the moments lower that metal by about 40 meV per Y atom), ω-Ti (lower in r²SCAN than its usual form) and black P (measured enthalpies usually start from red P or else from white P, which lies higher).", "Our list of phases has no other structure of this formula, so none was compared."], "caution": "Some of these results are doubtful; see the notes after them.", "structure": {"cell": {"a": 3.75, "c": 18.511}, "sites": [["Y", "3a", 0, 0, 0], ["Ti", "3b", 0, 0, 0.5], ["P", "6c", 0, 0, 0.2398]], "relaxed_in": "r²SCAN", "before_relaxation": {"source": "a calculated one from the Alexandria database", "space_group": "R-3m", "cell": {"a": 3.748, "c": 18.512}, "sites": [["Y", "3a", 0, 0, 0], ["Ti", "3b", 0, 0, 0.5], ["P", "6c", 0, 0, 0.2396]]}}, "values": {"formation_energy_eV_per_atom": -1.486, "energy_above_hull_meV_per_atom": 108, "cohesive_energy_eV_per_atom": 5.38, "band_gap_eV": 0.0, "states_at_fermi_level_per_eV_per_atom": 0.49, "unenhanced_sommerfeld_coefficient_mJ_per_K2_per_mol_of_atoms": 1.16, "density_g_per_cm3": 4.39, "volume_Å3_per_atom": 18.78, "magnetic_order": "antiferromagnetic", "kind_of_order_is_decided_in_this_method": false, "net_moment_μB_per_formula_unit": 0.0, "dimensions_of_bonding": 3, "is_polar": false, "nearest_neighbours_Å": {"Ti–P": 2.55, "Y–P": 2.77}, "neighbours": {"Y": "6 P at 2.77 Å [YP₆ octahedron, angles 85 to 95°]", "Ti": "6 P at 2.55 Å [TiP₆ octahedron, angles 86 to 94°]", "P": "3 Ti at 2.55 Å and 3 Y at 2.77 Å"}, "shortest_distances_of_other_pairs_Å": {"Y–Y": 3.75, "Ti–Ti": 3.75, "Y–Ti": 3.77}, "lowest_mixture_of_other_formulas": [{"formula": "TiP", "space_group": "P6_3/mmc", "share_of_atoms": 0.5, "formation_energy_eV_per_atom": -1.314, "structure_is_from": "the Materials Project"}, {"formula": "YP", "space_group": "Fm-3m", "share_of_atoms": 0.5, "formation_energy_eV_per_atom": -1.872, "structure_is_from": "the Materials Project"}], "energy_above_that_mixture_meV_per_atom": 108}, "notes_on_the_results": {"notes": ["Through its 6 P, Y shares edges with 6 Y and 6 Ti, and corners with 6 Ti. Through its 6 P, Ti shares edges with 6 Y and 6 Ti, and corners with 6 Y.", "The magnetic order is undecided, since the lowest states are too close to rank with confidence. Only some starts reach its moments, and DFT often gives such a metal moments that the real one lacks, so this one's may not be real."]}, "run_times": {"relaxation_and_ground_state": ["The learned potential PET-MAD, first guess at the structure, which DFT may not use (4 atoms): 10 s on 4 vCPUs (Intel Xeon).", "r²SCAN single point, 7 runs: from 6 s (4 atoms, 500 k-points, light settings) to 13 s (8 atoms, 256 k-points, spin-polarised, light settings) on 4 vCPUs (Intel Xeon), summing to 60 s.", "r²SCAN single point, 3 runs (8 atoms, spin-polarised): from 7 s (250 k-points, light settings) to 22 s (1,568 k-points) on 16 vCPUs (Intel Xeon), summing to 39 s.", "r²SCAN relaxation, 2 runs (4 atoms, 500 k-points, spin-polarised, 4 steps): 8 to 22 s each on 4 vCPUs.", "r²SCAN relaxation, 2 runs (4 atoms, 5 steps): 8 s (3,136 k-points) and 15 s (2,916 k-points) on 16 vCPUs.", "r²SCAN single point with band energies (8 atoms, 1,568 k-points, bands at 160 k-points, spin-polarised): 26 s on 16 vCPUs (Intel Xeon).", "Together these used 30 vCPU-minutes."]}}